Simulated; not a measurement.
{"formula": "Ta6Co16Si7", "space_group": "Fm-3m", "property": "electron–phonon coupling and superconductivity", "method": {"name": "An attempt at harmonic phonons and their coupling to the electrons by linear response in r²SCAN, without spin–orbit coupling, and then at the isotropic Eliashberg equations, with an assumed μ* of 0.13, the conventional value (arXiv:cond-mat/9604124), which we take at the phonons' root mean square energy", "program": "dft", "known_error": "In our tests on 39 superconductors it gave 0.3 to 5.5 times the measured transition temperature, and typically 1.3 times, on 20 its λ was typically 1.5 times the value inferred from experiment, and a few metals that hardly superconduct, or don't, got transitions of up to 12 K."}, "notes": ["The remaining notes are on the crystal's structure and ground state.", "r²SCAN can give a metal moments that are too large, or that the real one lacks, and can choose the wrong order."], "caution": "Some of these results are doubtful; see the notes after them.", "structure": {"cell": {"a": 11.122}, "sites": [["Ta", "24e", 0.2968, 0, 0], ["Co", "32f", 0.1183, 0.1183, 0.1183], ["Co", "32f", 0.3295, 0.3295, 0.3295], ["Si", "4a", 0, 0, 0], ["Si", "24d", 0, 0.25, 0.25]], "relaxed_in": "r²SCAN", "starting_structure": "a calculated one from the Materials Project"}, "values": {"electron_phonon_coupling_lambda": null, "superconducting_temperature_K": null}, "ground_state": {"method": "r²SCAN", "program": "dft", "energy_above_hull_meV_per_atom": 0, "magnetic_order": "antiferromagnetic", "kind_of_order_is_decided_in_this_method": false}, "notes_on_the_results": {"notes": ["No value is given. The ground state has moments, which a run in PBEsol didn't keep, and this calculation is of the crystal without them.", "It is a semimetal or a poor metal, with a plasma energy of 1.3 eV in r²SCAN, whose few carriers depend too much on the functional and the mesh. The run's numbers follow all the same. They may be far off.", "The DFT code relaxed the crystal again in r²SCAN, where its volume is 1.5% smaller. Linear response gave its harmonic phonons and their coupling to the electrons, on a mesh that stands for a supercell 11 Å wide. The electrons' smearing of 0.4 eV, with which the phonons were calculated, can hide a weak charge-density wave. For the sums over the Fermi surface, the phonons and their coupling were interpolated onto a much denser mesh.", "Coupling: λ = 0.39, with 1.03 states per eV per atom at r²SCAN's Fermi level. The density of states is averaged over much less than 0.1 eV, and a mean over that range differs from it. The phonons that couple have a logarithmic mean of 24.4 meV and a root mean square of 28.1 meV, so λ⟨ω²⟩ = 307 meV². That product goes inversely as the mass of the atoms that move, so it weighs light atoms most, and compares the strength of scattering only between crystals of like masses. The highest phonon is 60.4 meV.", "Phonons under 24.8 meV give half of λ. By wavevector, the 47% of the zone that couples most strongly gives half. The three lowest of the 87 branches give 5%. By the atoms that move, Ta gives 0.07, Co gives 0.26 and Si gives 0.05.", "Transition: the isotropic Eliashberg equations give 0.35 K with an assumed repulsion of μ* = 0.13 at the phonons' root mean square energy, 0.89 K with 0.10 and 0.10 K with 0.16. McMillan's formula gives 0.40 K, and Allen and Dynes's 0.41 K.", "The anisotropic equations, which let the gap vary over the Fermi surface as it can in a clean crystal, and follow the density of states away from the Fermi level, give 0.60 K. At a quarter of that temperature, the middle 90% of the states at the Fermi level have gaps of 0.076 to 0.105 meV, a spread of 32% of their mean. With a transition under 1 K, that spread is unsure, and isn't among the values.", "The coupling makes the electrons 1 + λ = 1.39 times as heavy, and with that their heat capacity over the temperature is γ = 97.72 mJ/(mol K²) per formula unit. The bands alone give a plasma energy of E = 1.3 eV and a Fermi speed of v = 0.09 × 10⁶ m/s, in the mean over directions. Without defects, the London penetration depth is then ħc√(1 + λ)/E = 179 nm. Mitrović's fit gives a superconducting gap of Δ = 0.0534 meV for the isotropic transition, and so a coherence length of ħv/(πΔ(1 + λ)) = 242 nm.", "With an eighth of the points on the mesh for the Fermi surface, λ comes out 1% higher, and the transition within 0.1 K. The density of states on the mesh for the Fermi surface is 8% above the converged one, so λ is probably about as much too high. The figure that is given for the states at the Fermi level is the converged one, and not the mesh's. The phonons' own mesh wasn't refined. At q = (0.5, 0.5, 0.5) in the reciprocal axes of the cell that is given, where a distortion would double the primitive cell, the phonons are merely interpolated, so an instability there could be missed.", "The Fermi level lies on a narrow peak, where the density of states is 41% above its mean over about 0.2 eV either way. The smeared phonons don't feel that peak, and scattering would wash it out, so λ may be too high. Spin fluctuations are left out, and if they are strong here they would lower the transition, or remove it. Spin–orbit coupling is left out, which may matter with Ta.", "The remaining notes are on the crystal's structure and ground state.", "The magnetic order is undecided, since the lowest states are too close to rank with confidence."]}, "run_times": {"this_property": ["r²SCAN single point (29 atoms, 3×3×3 k-mesh): 18 s on 4 vCPUs (Intel Xeon).", "r²SCAN single point (29 atoms, 7×7×7 k-mesh): 9 s on 16 vCPUs (Intel Xeon).", "r²SCAN relaxation (29 atoms, 5×5×5 k-mesh, 6 steps): 9 s on 16 vCPUs (AMD EPYC).", "r²SCAN DFPT electron–phonon coupling with its ground state, Boltzmann resistivity and Eliashberg equations (29 atoms, 108 k-points, 4-point q-mesh, 2,048-point fine k- and q-mesh): 2.1 h on 60 vCPUs (Intel Xeon).", "Together these used 125 vCPU-hours."]}}